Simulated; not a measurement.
{"formula": "KCa2TcN4", "space_group": "Pmn2_1", "property": "Bader charges", "method": {"name": "r²SCAN, with Bader's analysis of the density", "program": "our DFT code", "known_error": "In our tests on over 100 crystals, our DFT code's and VASP's mean charges of an element differed by 0.01 e in the median, and by about 0.3 e at most, in perchlorates, where our DFT code's match a calculation with all the electrons."}, "notes": ["Sites are numbered by element in the order of the structure's list, and are given only where an element's atoms differ by 0.05 e or more.", "A Bader charge is not an oxidation state: in a salt it's usually smaller, and in an alloy it also counts how the atoms share the space.", "Our own script averages the atoms' charges, and gives any maximum of the density on a bond between two like atoms of a non-metal or metalloid to those atoms.", "The remaining notes are on the crystal's structure and ground state.", "One of its competing phases is an azide, and r²SCAN makes azides too stable beside N₂. So an azide can seem stable though the real one would release energy by giving off N₂.", "The gap in r²SCAN is typically 20 to 30% too narrow, by our tests."], "values": {"mean_charges_e": {"K": 0.78, "Ca": 1.51, "Tc": 1.98, "N": -1.45}, "charges_of_unlike_sites_e": {"N1": -1.44, "N2": -1.42, "N3": -1.47}, "mean_basin_volumes_Å3": {"K": 19.4, "Ca": 13.9, "Tc": 12.5, "N": 19.6}}, "structure": {"cell": {"a": 8.42, "b": 5.829, "c": 5.627}, "sites": [["K", "2a", 0, 0.2173, 0], ["Ca", "4b", 0.248, 0.2962, 0.4872], ["Tc", "2a", 0, 0.8037, 0.4608], ["N", "2a", 0, 0.1092, 0.5103], ["N", "2a", 0, 0.7614, 0.1447], ["N", "4b", 0.1813, 0.6793, 0.5788]], "relaxed_in": "r²SCAN", "starting_structure": "a calculated one from the Alexandria database"}, "ground_state": {"method": "r²SCAN", "program": "our DFT code", "energy_above_hull_meV_per_atom": 0, "magnetic_order": "none"}, "run_times": {"this_property": ["Our DFT code, r²SCAN single point with Bader charges (16 atoms, 150 k-points): 63 s on 4 vCPUs (Intel Xeon)."]}}